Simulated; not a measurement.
{"formula": "Li6U2ZrN6", "space_group": "P-31m", "property": "relaxed structure and formation energy", "method": {"name": "r²SCAN", "program": "dft", "known_error": "On compounds of Pa to Cm in our tests, with or without rVV10, it missed over 50 measured formation enthalpies by 0.07 to 0.08 eV per atom and 147 volumes by 2.2% on average. Its competing phases and elements may have used any of our builds. Put on one zero, their energies agreed within 0.13 meV per atom in nine of ten, but about one magnetic run in fifty ended in another state."}, "notes": ["A learned potential took the relaxation's first steps, and DFT finished it. No distortion of lower symmetry was looked for, except any that an order of spins or orbitals brings, so the crystal may be unstable against one.", "The values with spin–orbit coupling rest on a further run, with no atom moved and the spins started along c. All the others leave it out. With Pa to Cm we haven't tested the coupling's effect on the formation energy against measurement, and it can differ much between functionals and between programs.", "The hull is built from a list of measured and predicted phases of these elements, in the same method. Most of those were relaxed by a learned potential and then loosely by DFT, which in a few left the potential's cell as it was.", "In our tests the cohesive energies of 22 transition metals missed by 0.4 eV per atom on average, and a compound carries its elements' errors in proportion.", "In our tests the cohesive energies of Th to Cm missed by up to 1 eV per atom.", "The states at the Fermi level are averaged over about 0.1 eV.", "The formation energy is relative to bcc Li, α-U, ω-Zr (lower in r²SCAN than its usual form) and N₂ molecules.", "Our list of phases has no other structure of this formula, so none was compared.", "A partly filled 5f shell has several states in r²SCAN, and a calculation can end in one that is up to 0.1 eV per atom above the lowest, with another gap and another ranking of the magnetic orders. In our tests, r²SCAN's volumes for metals with moments on uranium ran from 4% too small to 7% too large. In our tests against measurement, r²SCAN bound U₂N₃ too strongly, by 0.12 to 0.15 eV per atom, though it had UN's formation energy right.", "The moments on uranium are the spins alone, without the orbital moment, which opposes the spin and is usually as large or larger. The real moments on uranium, and their order, may be quite different, and in many such metals they vanish.", "Uranium has no stable isotope, so this crystal is radioactive.", "DFT can miss strong correlation in the 5f bands of uranium, so the real states at the Fermi level may be quite different.", "r²SCAN can give a metal moments that are too large, or that the real one lacks, and can choose the wrong order."], "structure": {"cell": {"a": 5.955, "c": 5.457}, "sites": [["Li", "6k", 0.327, 0, 0.3917], ["U", "2c", "1/3", "2/3", 0], ["Zr", "1a", 0, 0, 0], ["N", "6k", 0.3267, 0, 0.7748]], "relaxed_in": "r²SCAN", "before_relaxation": {"source": "a calculated one, made by putting other elements into a structure from the Materials Project or the Crystallography Open Database and relaxing it with the learned potential PET-OMat", "space_group": "P-31m", "cell": {"a": 5.915, "c": 5.477}, "sites": [["Li", "6k", 0.3283, 0, 0.3891], ["U", "2c", "1/3", "2/3", 0], ["Zr", "1a", 0, 0, 0], ["N", "6k", 0.3336, 0, 0.7739]]}}, "values": {"formation_energy_eV_per_atom": -1.164, "energy_above_hull_meV_per_atom": 33, "cohesive_energy_eV_per_atom": 4.82, "band_gap_eV": 0.0, "states_at_fermi_level_per_eV_per_atom": 0.38, "unenhanced_sommerfeld_coefficient_mJ_per_K2_per_mol_of_atoms": 0.89, "density_g_per_cm3": 6.87, "volume_Å3_per_atom": 11.17, "magnetic_order": "antiferromagnetic", "kind_of_order_is_decided_in_this_method": true, "net_moment_μB_per_formula_unit": 0.0, "formation_energy_with_spin_orbit_eV_per_atom": -1.177, "band_gap_with_spin_orbit_eV": 0.0, "states_at_fermi_level_with_spin_orbit_per_eV_per_atom": 0.39, "dimensions_of_bonding": 3, "is_polar": false, "nearest_neighbours_Å": {"Li–N": 2.09, "Zr–N": 2.3, "U–N": 2.35}, "neighbours": {"Li": "4 N (1 at 2.09, 2 at 2.15 and 1 at 2.25 Å) [LiN₄ tetrahedron, angles 103 to 115°]", "U": "6 N at 2.35 Å, 6 Li at 2.93 Å, 3 U at 3.44 Å and 3 Zr at 3.44 Å [UN₆ octahedron, angles 84 to 95°]", "Zr": "6 N at 2.30 Å, 6 Li at 2.89 Å and 6 U at 3.44 Å [ZrN₆ octahedron, angles 86 to 94°]", "N": "4 Li (1 at 2.09, 2 at 2.15 and 1 at 2.25 Å), 1 Zr at 2.30 Å and 2 U at 2.35 Å"}, "shortest_distances_of_other_pairs_Å": {"Li–Li": 2.28}, "lowest_mixture_of_other_formulas": [{"formula": "LiUN2", "space_group": "I4_1/amd", "share_of_atoms": 0.533, "formation_energy_eV_per_atom": -1.425, "structure_is_from": "the Materials Project"}, {"formula": "Li2ZrN2", "space_group": "P-3m1", "share_of_atoms": 0.333, "formation_energy_eV_per_atom": -1.313, "structure_is_from": "the Materials Project"}, {"formula": "Li", "share_of_atoms": 0.133}], "energy_above_that_mixture_meV_per_atom": 33}, "notes_on_the_results": {"notes": ["Through its 4 N, Li shares edges with 3 Li, 2 U and 1 Zr, and corners with 6 Li (Li–N–Li 103 to 104°), 4 U and 2 Zr. Through its 6 N, U shares edges with 6 Li, 3 U and 3 Zr, and corners with 12 Li. Through its 6 N, Zr shares edges with 6 Li and 6 U, and corners with 12 Li."]}, "run_times": {"relaxation_and_ground_state": ["The learned potential PET-OMat, first guess at the structure, which DFT may not use (15 atoms): 8 s on 4 vCPUs (AMD EPYC).", "r²SCAN single point, 2 runs (15 atoms): 7 s (80 k-points, spin-polarised) and 7 s (7×7×7 k-mesh, light settings) on 4 vCPUs (AMD EPYC).", "r²SCAN single point, 19 runs (spin-polarised): from 4 s (15 atoms, 384 k-points, light settings) to 1.7 min (30 atoms, 324 k-points) on 16 vCPUs, summing to 8.4 min.", "r²SCAN relaxation, 2 runs (spin-polarised): 56 s (30 atoms, 72 k-points, 6 steps) and 82 s (15 atoms, 7×7×7 k-mesh, 7 steps) on 16 vCPUs.", "r²SCAN single point, 4 runs (spin-polarised, light settings): from 10 s (15 atoms, 7×7×7 k-mesh) to 55 s (30 atoms, 196 k-points) on 16 vCPUs, summing to 1.9 min.", "r²SCAN single point (15 atoms, 150 k-points, spin-polarised, light settings): 12 s on 4 vCPUs (AMD EPYC).", "r²SCAN single point with band energies (30 atoms, 324 k-points, bands at 98 k-points, spin-polarised): 42 s on 16 vCPUs (Intel Xeon).", "r²SCAN single point with density of states (30 atoms, 75 k-points, 600-point k-mesh for the density of states, spin-polarised): 21 s on 16 vCPUs (Intel Xeon).", "r²SCAN+SOC single point with density of states (30 atoms, 75 k-points, 600-point k-mesh for the density of states): 74 s on 16 vCPUs (Intel Xeon).", "Together these used 4.0 vCPU-hours."]}}